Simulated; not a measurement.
{"formula": "Pb(OH)I", "space_group": "Pnma", "property": "doping limits", "method": {"name": "r²SCAN supercells of the charged native defects, at one k-point, corrected for their size, and set against HSE06's band edges", "program": "VASP 6.6.1, with our DFT code for the band edges and the permittivity, and pydefect 0.10.1 for the correction", "known_error": "Where two crystals' limits differed by 0.75 eV or more, the one with the lower value had reached the higher measured carrier density in 26 of 26 p-type pairs, mostly against three oxides, and 36 of 47 n-type ones, and in wide gaps the limits can be too hopeful by 0.7 eV or more."}, "notes": ["A limit is the Fermi level at which the first of these native defects costs nothing, and says nothing of whether a dopant dissolves or is shallow. The growth may be as rich in I as the element is at 0 K, and isn't limited by the hot gas.", "The remaining notes are on the crystal's structure and ground state.", "The gap in r²SCAN is typically 20 to 30% too narrow, by our tests.", "With spin–orbit coupling a gap in r²SCAN is usually too narrow, so it needn't be nearer the real one than the gap without."], "structure": {"cell": {"a": 7.915, "b": 4.233, "c": 10.557}, "sites": [["Pb", "4c", 0.1803, 0.25, 0.0794], ["O", "4c", 0.3858, 0.25, 0.4656], ["H", "4c", 0.3146, 0.25, 0.3911], ["I", "4c", 0.4483, 0.25, 0.8189]], "relaxed_in": "r²SCAN", "starting_structure": "a measured one from the Crystallography Open Database"}, "values": {"host_band_gap_eV": 3.68, "p_type_limit_above_valence_band_eV": 0.66, "n_type_limit_below_conduction_band_eV": null, "growth_for_these_limits": "the best for each doping"}, "ground_state": {"method": "r²SCAN", "program": "our DFT code", "energy_above_hull_meV_per_atom": 0, "magnetic_order": "none"}, "notes_on_the_results": {"notes": ["The limits are from vacancies of Pb, O, H and I; the vacancy of a whole OH group; interstitial Pb, O, H and I; the antisites Pb on O, Pb on H, Pb on I, O on Pb, O on H, O on I, H on Pb, H on O, H on I, I on Pb, I on O and I on H. Net charges are in brackets, with any spin. The elements' usual charges are no guide here, so each is taken with its electrons paired at growing charges of both signs, up to one that is too great for it, and beyond 4 only as far as its ions' full charges lead. Unpaired electrons are tried where one of those states has a level for them. A listed state needn't be the defect's stable one anywhere in the gap, and at a high charge may include carriers that the host traps beside it. A defect that rebuilds its bonds in a way that wasn't calculated may cost less, which would make a limit too hopeful. No group was calculated as an interstitial. The supercell has 64 atoms, and its images lie 11.6 Å apart. There, at one mean-value k-point, away from Γ, VASP relaxed 235 defect structures with PBEsol, and then, with r²SCAN, each defect's best at each charge that it held. A relaxation stops, often at its first step in the second functional, once it is predicted to gain under 4 meV more in the first or 8 meV in the second, and that gain is counted. One that runs out of steps may have up to 50 meV left. The size correction (after Kumagai and Oba) uses a static permittivity of 16 to 40 by axis.", "Aligned by the mean electrostatic potential, HSE06's valence-band top lies 0.34 eV below r²SCAN's, and its conduction-band bottom 0.11 eV above r²SCAN's, whose gap is 3.23 eV with the supercell's settings. These values leave out spin–orbit coupling, which narrows the ground state's gap by 0.61 eV. The chemical potentials are bounded by the crystal's competing phases, calculated in our DFT code with r²SCAN at 0 K, and by H₂ and O₂ at 1000 K and 1 bar, with free energies from CODATA and the NIST-JANAF tables. Any lower form of its own formula is ignored.", "p-type limit: 0.66 eV, counted from the valence-band top into the gap. With the Fermi level there, the OH vacancy (+) costs nothing. This is in the growth that favours p-type doping most, with chemical potentials, counted from the elements at 0 K, of −1.87 eV for Pb, −1.10 eV for O, −1.02 eV for H and −0.22 eV for I, in equilibrium with O₂ gas at 1000 K and 1 bar, solid H₂O from the Materials Project and solid PbI₂ from the Materials Project.", "In that growth, with the Fermi level at the valence-band top, the formation energies, in the order in which the donors would pin it, are −0.66 eV for the OH vacancy (+), −0.49 eV for interstitial H (+), −0.47 eV for the I vacancy (+), −1.02 eV for Pb on I (3+), −0.24 eV for Pb on O (4+), −0.11 eV for interstitial Pb (2+), −0.04 eV for the O vacancy (2+), 0.10 eV for interstitial Pb (3+, spin 1/2), 0.49 eV for Pb on I (5+), 0.37 eV for Pb on H (2+, spin 1/2), 0.81 eV for I on O (4+, spin 1/2), 0.76 eV for Pb on H (3+), 0.85 eV for I on O (3+), 1.17 eV for I on H (4+), 0.99 eV for I on H (3+, spin 1/2), 1.04 eV for I on Pb (3+), 0.72 eV for Pb on I (2+, spin 1/2), 1.10 eV for interstitial I (3+), 0.78 eV for I on H (2+), 1.37 eV for Pb on O (3+, spin 1/2), 1.37 eV for O on I (3+), 1.42 eV for interstitial O (3+, spin 1/2), 1.02 eV for I on O (2+, spin 1/2), 1.04 eV for interstitial O (2+), 1.04 eV for O on I (2+, spin 1/2), 1.24 eV for I on Pb (2+, spin 1/2), 0.82 eV for interstitial I (+), 2.62 eV for O on H (3+), 1.83 eV for O on H (2+, spin 1/2), 1.00 eV for Pb on H (+), 1.01 eV for O on I (+), 2.04 eV for Pb on O (2+), 1.28 eV for I on H (+, spin 1/2), 1.32 eV for I on O (+), 1.36 eV for interstitial O (+, spin 1/2), 1.39 eV for I on Pb (+), 1.44 eV for H on O (+), 1.84 eV for O on H (+, spin 1), 2.01 eV for the H vacancy (+), 2.24 eV for interstitial Pb (+, spin 1/2), 2.39 eV for the O vacancy (+, spin 1/2), 2.91 eV for Pb on I (+), 4.30 eV for Pb on O (+, spin 1/2) and 4.38 eV for O on Pb (+, spin 1/2). Where a defect costs more at a greater charge, by these energies it never takes that charge with the Fermi level in the gap. For the Pb vacancy (+) and H on I (2+) there is only a rough estimate from PBEsol, by which each would pin the Fermi level later. Around the OH vacancy (+), its 3 nearest Pb (at first 2.64 Å away) move about 0.25 Å outwards, and its 2 nearest O (at first 3.19 Å away) move about 0.2 Å inwards, counted from where the group's middle was.", "n-type limit: not settled, since the atoms didn't settle around O on Pb (4−), which might pin first. The structures that did settle put it at 1.45 eV or more, counted from the conduction-band bottom into the gap. With the Fermi level at that value, the Pb vacancy (2−) and the H vacancy (−) cost nothing. This is with chemical potentials, counted from the elements at 0 K, of −1.11 eV for Pb, −1.79 eV for O, −0.71 eV for H and −0.60 eV for I, in equilibrium with H₂ gas at 1000 K and 1 bar and solid PbI₂ from the Materials Project.", "In that growth, with the Fermi level at the conduction-band bottom, the formation energies, in the order in which the acceptors would pin it, are −2.90 eV for the Pb vacancy (2−), −1.45 eV for the H vacancy (−), −1.21 eV for H on Pb (−), −2.86 eV for I on Pb (3−), −2.44 eV for O on H (3−), −1.38 eV for interstitial O (2−), −1.64 eV for H on Pb (3−), −0.50 eV for O on I (−), −0.88 eV for I on Pb (2−, spin 1/2), −0.74 eV for I on H (2−), −1.07 eV for O on I (3−), −0.59 eV for O on I (2−, spin 1/2), −0.98 eV for O on I (4−, spin 1/2), −0.49 eV for O on H (2−, spin 1/2), −0.86 eV for the I vacancy (4−, spin 1/2), −0.29 eV for O on Pb (2−), −0.18 eV for H on Pb (2−, spin 1/2), 0.13 eV for the OH vacancy (3−), 0.20 eV for the OH vacancy (2−, spin 1/2), 0.37 eV for Pb on I (3−), 0.55 eV for the I vacancy (3−), 0.69 eV for H on I (3−, spin 1/2), 0.33 eV for the OH vacancy (−), 0.90 eV for the I vacancy (2−, spin 1/2), 1.46 eV for I on O (3−), 1.66 eV for H on O (3−), 1.17 eV for the O vacancy (2−), 0.59 eV for interstitial H (−), 0.61 eV for the Pb vacancy (−, spin 1/2), 1.47 eV for Pb on I (2−, spin 1/2), 1.61 eV for H on I (2−), 0.89 eV for interstitial O (−, spin 1/2), 2.21 eV for interstitial Pb (2−), 2.23 eV for H on O (2−, spin 1/2), 1.23 eV for I on Pb (−), 1.33 eV for O on H (−), 1.40 eV for I on H (−, spin 1/2), 1.47 eV for the I vacancy (−), 1.61 eV for the O vacancy (−, spin 1/2), 1.64 eV for I on O (−), 3.62 eV for Pb on O (2−), 2.22 eV for H on I (−, spin 1/2), 2.33 eV for O on Pb (−, spin 1/2), 2.39 eV for H on O (−), 2.41 eV for Pb on H (−), 2.71 eV for Pb on I (−), 3.16 eV for interstitial Pb (−, spin 1/2) and 4.36 eV for Pb on O (−, spin 1/2). Where a defect costs more at a greater charge, by these energies it never takes that charge with the Fermi level in the gap. For interstitial Pb (4−), interstitial O (4−), interstitial I (−), interstitial I (3−), Pb on O (4−), Pb on H (3−), O on Pb (3−), a lower form of H on I (2−), H on I (4−) and I on H (4−) there is only a rough estimate from PBEsol, by which each would pin the Fermi level later. Around the Pb vacancy (2−), its 3 nearest O (at first 2.38 to 2.49 Å away) move about 0.25 Å outwards.", "HSE06 often falls short in a gap this wide. DD-RSH-CAM, a hybrid whose exact exchange follows the crystal's screening in r²SCAN, puts the band edges 4.2 eV apart, by our DFT code and without spin–orbit coupling. In oxides that is often 0.5 eV or more too wide. With its edges in place of HSE06's, the same defects would give a p-type limit of 0.95 eV. In our tests on four oxides and nitrides, published n-type limits lay within about 0.2 eV of DD-RSH-CAM's, and three p-type ones between the two hybrids'.", "The Pb vacancy (2+), the O vacancy (4+), the O vacancy (3+), the H vacancy (3+), the H vacancy (2+), the I vacancy (3+), the I vacancy (2+), the OH vacancy (3+), the OH vacancy (2+), interstitial Pb (4+), interstitial O (4+), interstitial H (3+), interstitial H (2+), interstitial I (2+), Pb on O (6+), Pb on O (5+), Pb on I (4+), O on Pb (2+), H on Pb (+), H on O (3+), H on O (2+), H on I (4+) and H on I (3+) are left out, since each doesn't hold that charge here, and takes electrons from the valence band or from distant atoms. The Pb vacancy (4−), the Pb vacancy (3−), the O vacancy (4−), the O vacancy (3−), the H vacancy (3−), the H vacancy (2−), interstitial H (3−), interstitial H (2−), O on Pb (6−), O on Pb (5−), I on Pb (5−), I on Pb (4−) and I on O (2−) are left out, since each doesn't hold that charge here, and gives electrons to the conduction band or to distant atoms. Whether a defect holds a charge was tested only in PBEsol or r²SCAN, so a state that is left out might be held with the Fermi level between r²SCAN's band edge and HSE06's. A hole or an electron in a wide orbital that is made of a band's own states is taken to move with that band's edge from r²SCAN to HSE06. The formation energies above include that change, which is 0.67 eV for the H vacancy (+), 0.34 eV for interstitial Pb (3+, spin 1/2), 0.34 eV for interstitial O (3+, spin 1/2), 0.67 eV for interstitial I (3+), 0.67 eV for Pb on H (3+), 0.67 eV for Pb on I (5+), 0.34 eV for O on Pb (+, spin 1/2), 0.67 eV for O on H (3+), 0.67 eV for O on I (3+), 0.34 eV for O on I (2+, spin 1/2), 0.34 eV for I on H (3+, spin 1/2) and 0.34 eV for the Pb vacancy (−, spin 1/2)."]}, "run_times": {"this_property": ["Our DFT code, r²SCAN single point, 2 runs (16 atoms): 9 s (36 k-points) and 16 s (120 k-points) on 4 vCPUs (AMD EPYC).", "Our DFT code, HSE06 single point with band energies (16 atoms, 20 k-points, bands at 7 k-points): 76 s on 16 vCPUs (Intel Xeon).", "Our DFT code, r²SCAN single point with band energies (16 atoms, 72 k-points, bands at 4 k-points): 9 s on 4 vCPUs (AMD EPYC).", "Our DFT code, r²SCAN DFPT Γ-point phonons, permittivity and Born charges with their ground state (16 atoms, 36 k-points, further k-points of its own for the field's response): 45 s on 16 vCPUs (AMD EPYC).", "Our DFT code, r²SCAN DFPT Γ-point phonons with their ground state (16 atoms, 120 k-points): 45 s on 16 vCPUs (AMD EPYC).", "pydefect, finite-size charge corrections, 332 runs: 1 to 4 s each on 4 vCPUs, summing to 12 min.", "Our DFT code, r²SCAN DFPT permittivity and Born charges with their ground state (16 atoms, 36 k-points, further k-points of its own for the field's response): 22 s on 16 vCPUs (AMD EPYC).", "Our DFT code, RPA@r²SCAN dielectric matrix at one q-point with its ground state (16 atoms, 2 k-points, 1,476 empty bands, 150 eV screening cutoff): 55 s on 16 vCPUs (Intel Xeon).", "Our DFT code, DD-RSH-CAM single point (16 atoms, 20 k-points): 90 s on 16 vCPUs (Intel Xeon).", "Our DFT code, DD-RSH-CAM's screened stand-in single point with band energies (16 atoms, 20 k-points, bands at 7 k-points): 2.7 min on 16 vCPUs (Intel Xeon).", "Its runs, timed or not, include those on the perfect crystal, and any on an element, but not those behind its hull of competing phases."]}}